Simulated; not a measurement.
{"material": "Si₀.₂₅Ge₀.₇₅/Si₀.₅₃₁₂₅Ge₀.₄₆₈₇₅ on Si₀.₂₅Ge₀.₇₅(001)", "family": "junctions of silicon, germanium and tin", "design": {"substrate": "Si0.25Ge0.75", "face": "001", "first": "Si0.25Ge0.75", "second": "Si0.53125Ge0.46875"}, "junction": "Si₀.₂₅Ge₀.₇₅/Si₀.₅₃₁₂₅Ge₀.₄₆₈₇₅ on Si₀.₂₅Ge₀.₇₅(001)", "substrate": "Si0.25Ge0.75", "face": "001", "method": "VASP. Each layer is strained to the substrate's lattice and relaxed in r²SCAN+rVV10. Its band edges are HSE06's, plus the shift that spin–orbit coupling gives the valence edge in r²SCAN. A superlattice of the two, relaxed in r²SCAN, lines them up. An alloy's conduction edge is the centre of its lowest unfolded valley. Its valence edge comes from the centre of its cell's three top levels, split again by the standard three-band formula, with its parents' calculated splitting under this strain and the cell's own strength of spin–orbit coupling.", "check_against_measurements": {"summary": "Against 19 measured junctions on (001), the barrier for holes missed by 0.10 eV on average, which passed narrowly. Most were measured by only one laboratory each, 17 have pure silicon as one side, and only three differ in tin, by up to 10%. The four barriers for electrons all join silicon to alloys with at most 35% germanium, so those in germanium-rich or tin alloys are unchecked, as are junctions of germanium with its tin alloys, the (110) face and the gaps.", "properties": {"barrier for holes": {"bar": "met", "least_change_taken_as_resolved": "0.2 eV"}, "barrier for electrons": {"bar": "missed, with only four measured junctions against the six needed, though those were 0.05 eV off on average", "least_change_taken_as_resolved": "0.2 eV"}}}, "limits": "The atoms are at rest and the interfaces abrupt. Each layer is taken as coherent and uniform, whether or not it could be grown so. This method's gaps are mostly too small, by up to about 0.3 eV in cubic III–V compounds, 0.5 in cubic II–VI ones and 0.9 in ZnO, so it can close a narrow gap that is really open. Against the centre of the top levels in cells of 256 atoms, in r²SCAN without spin–orbit coupling, an alloy's valence edge was mostly within 0.04 eV, but up to 0.12 too low in alloys of very unlike anions, whose highest, partly localised level lay up to 0.18 above it. The small cell also mixes the valleys, so the conduction edge can lie 0.3 eV above the cell's lowest level, and is then uncertain by about 0.1.", "definition": "A barrier is the step in energy that a carrier meets in passing from the first layer into the second, as the mean of the superlattice's two interfaces. For electrons it is the second layer's conduction edge less the first's, and for holes the first layer's valence edge less the second's.", "barriers_eV": {"HSE06": {"electrons": -0.292, "holes": 0.123}, "HSE06 with spin–orbit coupling": {"electrons": -0.292, "holes": 0.175}}, "alignment_as_calculated": "of type II, with electrons in the second layer and holes in the first, whose edges lie 0.63 eV apart, though its smaller barrier is near enough to zero for the method's error to change the type", "first_layer": {"material": "Si0.25Ge0.75", "cell": "one special quasirandom structure of 32 atoms", "unstrained_a_by_Vegards_law_A": 5.596, "mean_strain_in_plane_percent": 0.0, "strain_along_growth_axis_percent": -0.19, "mean_tensile_stress_in_plane_GPa": 0.2, "mean_bond_lengths_A": {"Ge–Ge": 2.441, "Si–Ge": 2.403, "Si–Si": 2.367}, "band_gap_eV": {"HSE06": 1.003, "HSE06 with spin–orbit coupling": 0.925}, "HSE06_valleys_above_conduction_edge_eV": {"Δ": [0.05, 0.04, 0.0], "X": [0.18, 0.15, 0.09], "L": [0.11, 0.12, 0.1, 0.13], "Γ": [0.69]}, "splitting_of_top_two_valence_bands_from_its_parents_under_this_strain_eV": 0.0, "small_cells_own_highest_level_above_the_valence_edge_eV": 0.003, "structure_before_relaxing": {"cell_A": [[7.914, 0.0, 0.0], [0.0, 7.914, 0.0], [0.0, 0.0, 11.192]], "symbols": ["Ge", "Ge", "Ge", "Ge", "Si", "Ge", "Ge", "Ge", "Ge", "Ge", "Ge", "Ge", "Si", "Si", "Ge", "Ge", "Ge", "Ge", "Ge", "Si", "Ge", "Ge", "Ge", "Ge", "Ge", "Ge", "Si", "Ge", "Si", "Ge", "Si", "Si"], "positions_A": [[0.0, 0.0, 0.7], [1.978, 0.0, 2.098], [1.978, 1.978, 3.498], [0.0, 1.978, 4.896], [0.0, 0.0, 6.296], [1.978, 0.0, 7.694], [1.978, 1.978, 9.094], [0.0, 1.978, 10.492], [0.0, 3.957, 0.7], [1.978, 3.957, 2.098], [1.978, 5.935, 3.498], [0.0, 5.935, 4.896], [0.0, 3.957, 6.296], [1.978, 3.957, 7.694], [1.978, 5.935, 9.094], [0.0, 5.935, 10.492], [3.957, 0.0, 0.7], [5.935, 0.0, 2.098], [5.935, 1.978, 3.498], [3.957, 1.978, 4.896], [3.957, 0.0, 6.296], [5.935, 0.0, 7.694], [5.935, 1.978, 9.094], [3.957, 1.978, 10.492], [3.957, 3.957, 0.7], [5.935, 3.957, 2.098], [5.935, 5.935, 3.498], [3.957, 5.935, 4.896], [3.957, 3.957, 6.296], [5.935, 3.957, 7.694], [5.935, 5.935, 9.094], [3.957, 5.935, 10.492]]}, "structure_after_relaxing": {"cell_A": [[7.914, 0.0, 0.0], [0.0, 7.914, 0.0], [0.0, 0.0, 11.171]], "symbols": ["Ge", "Ge", "Ge", "Ge", "Si", "Ge", "Ge", "Ge", "Ge", "Ge", "Ge", "Ge", "Si", "Si", "Ge", "Ge", "Ge", "Ge", "Ge", "Si", "Ge", "Ge", "Ge", "Ge", "Ge", "Ge", "Si", "Ge", "Si", "Ge", "Si", "Si"], "positions_A": [[-0.004, -0.005, 0.7], [1.989, -0.004, 2.1], [2.006, 1.983, 3.525], [-0.0, 1.983, 4.945], [-0.008, -0.012, 6.29], [1.959, -0.006, 7.651], [1.974, 2.008, 9.035], [-0.0, 1.987, 10.468], [-0.008, 3.963, 0.706], [1.984, 3.962, 2.094], [1.974, 5.932, 3.51], [-0.024, 5.93, 4.917], [0.017, 3.968, 6.311], [1.984, 3.962, 7.631], [2.005, 5.904, 9.051], [-0.023, 5.928, 10.438], [3.963, -0.035, 0.668], [5.927, -0.027, 2.13], [5.909, 1.987, 3.533], [3.957, 2.009, 4.921], [3.965, 0.02, 6.262], [5.955, -0.028, 7.68], [5.94, 1.983, 9.057], [3.958, 1.982, 10.46], [3.967, 3.992, 0.674], [5.931, 3.985, 2.125], [5.938, 5.928, 3.517], [3.979, 5.905, 4.894], [3.938, 3.94, 6.284], [5.928, 3.983, 7.657], [5.91, 5.93, 9.072], [3.979, 5.932, 10.431]]}}, "second_layer": {"material": "Si0.53125Ge0.46875", "cell": "one special quasirandom structure of 32 atoms", "unstrained_a_by_Vegards_law_A": 5.534, "mean_strain_in_plane_percent": 1.12, "strain_along_growth_axis_percent": -1.09, "mean_tensile_stress_in_plane_GPa": 2.0, "mean_bond_lengths_A": {"Ge–Ge": 2.448, "Si–Ge": 2.408, "Si–Si": 2.369}, "band_gap_eV": {"HSE06": 0.833, "HSE06 with spin–orbit coupling": 0.807}, "HSE06_valleys_above_conduction_edge_eV": {"Δ": [0.23, 0.24, 0.0], "X": [0.34, 0.35, 0.14], "L": [0.52, 0.55, 0.55, 0.53], "Γ": [1.52]}, "splitting_of_top_two_valence_bands_from_its_parents_under_this_strain_eV": 0.116, "small_cells_own_highest_level_above_the_valence_edge_eV": -0.002, "structure_before_relaxing": {"cell_A": [[7.914, 0.0, 0.0], [0.0, 7.914, 0.0], [0.0, 0.0, 10.953]], "symbols": ["Ge", "Si", "Si", "Ge", "Ge", "Si", "Ge", "Si", "Ge", "Si", "Si", "Si", "Si", "Si", "Ge", "Ge", "Si", "Ge", "Si", "Si", "Si", "Ge", "Ge", "Ge", "Si", "Ge", "Si", "Ge", "Si", "Ge", "Ge", "Si"], "positions_A": [[0.0, 0.0, 0.685], [1.978, 0.0, 2.054], [1.978, 1.978, 3.423], [0.0, 1.978, 4.792], [0.0, 0.0, 6.161], [1.978, 0.0, 7.53], [1.978, 1.978, 8.899], [0.0, 1.978, 10.268], [0.0, 3.957, 0.685], [1.978, 3.957, 2.054], [1.978, 5.935, 3.423], [0.0, 5.935, 4.792], [0.0, 3.957, 6.161], [1.978, 3.957, 7.53], [1.978, 5.935, 8.899], [0.0, 5.935, 10.268], [3.957, 0.0, 0.685], [5.935, 0.0, 2.054], [5.935, 1.978, 3.423], [3.957, 1.978, 4.792], [3.957, 0.0, 6.161], [5.935, 0.0, 7.53], [5.935, 1.978, 8.899], [3.957, 1.978, 10.268], [3.957, 3.957, 0.685], [5.935, 3.957, 2.054], [5.935, 5.935, 3.423], [3.957, 5.935, 4.792], [3.957, 3.957, 6.161], [5.935, 3.957, 7.53], [5.935, 5.935, 8.899], [3.957, 5.935, 10.268]]}, "structure_after_relaxing": {"cell_A": [[7.914, 0.0, 0.0], [0.0, 7.914, 0.0], [0.0, 0.0, 10.947]], "symbols": ["Ge", "Si", "Si", "Ge", "Ge", "Si", "Ge", "Si", "Ge", "Si", "Si", "Si", "Si", "Si", "Ge", "Ge", "Si", "Ge", "Si", "Si", "Si", "Ge", "Ge", "Ge", "Si", "Ge", "Si", "Ge", "Si", "Ge", "Ge", "Si"], "positions_A": [[0.031, 0.031, 0.706], [2.005, -0.001, 2.083], [2.02, 1.982, 3.4], [0.016, 2.005, 4.756], [0.031, -0.03, 6.135], [2.008, 0.001, 7.5], [1.959, 1.983, 8.86], [0.016, 1.979, 10.262], [0.031, 3.926, 0.706], [2.009, 3.957, 2.078], [1.963, 5.931, 3.4], [0.015, 5.909, 4.756], [0.03, 3.985, 6.134], [1.983, 3.957, 7.478], [2.022, 5.932, 8.859], [0.017, 5.936, 10.262], [3.927, -0.029, 0.707], [5.908, -0.001, 2.086], [5.897, 1.982, 3.453], [3.942, 1.979, 4.79], [3.927, 0.029, 6.137], [5.905, 0.001, 7.502], [5.953, 1.984, 8.92], [3.938, 1.982, 10.313], [3.926, 3.986, 0.706], [5.904, 3.957, 2.079], [5.952, 5.931, 3.453], [3.942, 5.935, 4.791], [3.927, 3.929, 6.137], [5.932, 3.957, 7.478], [5.894, 5.931, 8.919], [3.939, 5.932, 10.31]]}}, "superlattice_before_relaxing": {"cell_A": [[7.914, 0.0, 0.0], [0.0, 7.914, 0.0], [0.0, 0.0, 33.178]], "symbols": ["Ge", "Ge", "Ge", "Ge", "Si", "Ge", "Ge", "Ge", "Ge", "Ge", "Ge", "Ge", "Si", "Si", "Ge", "Ge", "Ge", "Ge", "Ge", "Si", "Ge", "Ge", "Ge", "Ge", "Ge", "Ge", "Si", "Ge", "Si", "Ge", "Si", "Si", "Ge", "Ge", "Ge", "Ge", "Ge", "Ge", "Ge", "Ge", "Ge", "Ge", "Ge", "Si", "Ge", "Ge", "Si", "Ge", "Ge", "Si", "Si", "Ge", "Ge", "Si", "Ge", "Si", "Ge", "Si", "Si", "Si", "Si", "Si", "Ge", "Ge", "Si", "Ge", "Si", "Si", "Si", "Ge", "Ge", "Ge", "Si", "Ge", "Si", "Ge", "Si", "Ge", "Ge", "Si", "Ge", "Si", "Si", "Ge", "Ge", "Si", "Si", "Si", "Si", "Ge", "Si", "Si", "Si", "Ge", "Si", "Ge"], "positions_A": [[7.91, 7.909, 0.7], [1.989, 7.91, 2.1], [2.006, 1.983, 3.525], [7.913, 1.983, 4.945], [7.906, 7.902, 6.29], [1.959, 7.908, 7.651], [1.974, 2.008, 9.035], [7.914, 1.987, 10.468], [7.906, 3.963, 0.706], [1.984, 3.962, 2.094], [1.974, 5.932, 3.51], [7.89, 5.93, 4.917], [0.017, 3.968, 6.311], [1.984, 3.962, 7.631], [2.005, 5.904, 9.051], [7.891, 5.928, 10.438], [3.963, 7.879, 0.668], [5.927, 7.887, 2.13], [5.909, 1.987, 3.533], [3.957, 2.009, 4.921], [3.965, 0.02, 6.262], [5.955, 7.886, 7.68], [5.94, 1.983, 9.057], [3.958, 1.982, 10.46], [3.967, 3.992, 0.674], [5.931, 3.985, 2.125], [5.938, 5.928, 3.517], [3.979, 5.905, 4.894], [3.938, 3.94, 6.284], [5.928, 3.983, 7.657], [5.91, 5.93, 9.072], [3.979, 5.932, 10.431], [7.91, 7.909, 11.871], [1.989, 7.91, 13.271], [2.006, 1.983, 14.697], [7.913, 1.983, 16.116], [7.906, 3.963, 11.877], [1.984, 3.962, 13.265], [1.974, 5.932, 14.682], [7.89, 5.93, 16.088], [3.963, 7.879, 11.839], [5.927, 7.887, 13.302], [5.909, 1.987, 14.704], [3.957, 2.009, 16.092], [3.967, 3.992, 11.845], [5.931, 3.985, 13.297], [5.938, 5.928, 14.688], [3.979, 5.905, 16.066], [0.031, 0.031, 17.463], [2.005, 7.913, 18.84], [2.02, 1.982, 20.156], [0.016, 2.005, 21.512], [0.031, 7.884, 22.892], [2.008, 0.001, 24.257], [1.959, 1.983, 25.617], [0.016, 1.979, 27.019], [0.031, 3.926, 17.463], [2.009, 3.957, 18.834], [1.963, 5.931, 20.156], [0.015, 5.909, 21.513], [0.03, 3.985, 22.891], [1.983, 3.957, 24.235], [2.022, 5.932, 25.616], [0.017, 5.936, 27.018], [3.927, 7.885, 17.464], [5.908, 7.913, 18.843], [5.897, 1.982, 20.209], [3.942, 1.979, 21.547], [3.927, 0.029, 22.894], [5.905, 0.001, 24.259], [5.953, 1.984, 25.676], [3.938, 1.982, 27.07], [3.926, 3.986, 17.463], [5.904, 3.957, 18.836], [5.952, 5.931, 20.21], [3.942, 5.935, 21.548], [3.927, 3.929, 22.894], [5.932, 3.957, 24.235], [5.894, 5.931, 25.676], [3.939, 5.932, 27.067], [0.031, 0.031, 28.41], [2.005, 7.913, 29.787], [2.02, 1.982, 31.104], [0.016, 2.005, 32.46], [0.031, 3.926, 28.41], [2.009, 3.957, 29.782], [1.963, 5.931, 31.104], [0.015, 5.909, 32.46], [3.927, 7.885, 28.411], [5.908, 7.913, 29.79], [5.897, 1.982, 31.157], [3.942, 1.979, 32.494], [3.926, 3.986, 28.41], [5.904, 3.957, 29.783], [5.952, 5.931, 31.157], [3.942, 5.935, 32.495]]}, "superlattice_after_relaxing": {"cell_A": [[7.914, 0.0, 0.0], [0.0, 7.914, 0.0], [0.0, 0.0, 33.178]], "symbols": ["Ge", "Ge", "Ge", "Ge", "Si", "Ge", "Ge", "Ge", "Ge", "Ge", "Ge", "Ge", "Si", "Si", "Ge", "Ge", "Ge", "Ge", "Ge", "Si", "Ge", "Ge", "Ge", "Ge", "Ge", "Ge", "Si", "Ge", "Si", "Ge", "Si", "Si", "Ge", "Ge", "Ge", "Ge", "Ge", "Ge", "Ge", "Ge", "Ge", "Ge", "Ge", "Si", "Ge", "Ge", "Si", "Ge", "Ge", "Si", "Si", "Ge", "Ge", "Si", "Ge", "Si", "Ge", "Si", "Si", "Si", "Si", "Si", "Ge", "Ge", "Si", "Ge", "Si", "Si", "Si", "Ge", "Ge", "Ge", "Si", "Ge", "Si", "Ge", "Si", "Ge", "Ge", "Si", "Ge", "Si", "Si", "Ge", "Ge", "Si", "Si", "Si", "Si", "Ge", "Si", "Si", "Si", "Ge", "Si", "Ge"], "positions_A": [[7.911, 7.893, 0.691], [1.979, 7.925, 2.109], [1.991, 1.985, 3.544], [7.91, 1.985, 4.965], [7.904, 7.897, 6.292], [1.958, 7.907, 7.651], [1.971, 2.011, 9.033], [7.913, 1.991, 10.475], [7.914, 3.978, 0.67], [1.972, 3.948, 2.097], [1.975, 5.932, 3.5], [7.889, 5.93, 4.91], [0.016, 3.974, 6.314], [1.984, 3.964, 7.629], [2.004, 5.902, 9.052], [7.889, 5.923, 10.444], [3.961, 7.937, 0.697], [5.935, 7.893, 2.135], [5.922, 1.992, 3.536], [3.96, 2.012, 4.916], [3.966, 0.02, 6.259], [5.955, 7.884, 7.682], [5.942, 1.985, 9.057], [3.957, 1.984, 10.454], [3.958, 3.935, 0.69], [5.942, 3.98, 2.11], [5.937, 5.924, 3.506], [3.98, 5.903, 4.887], [3.939, 3.941, 6.282], [5.927, 3.986, 7.657], [5.911, 5.929, 9.073], [3.98, 5.93, 10.424], [7.909, 7.908, 11.873], [1.997, 7.905, 13.261], [2.027, 1.976, 14.683], [7.923, 1.975, 16.058], [7.902, 3.963, 11.898], [2.0, 3.966, 13.269], [1.988, 5.938, 14.686], [7.891, 5.937, 16.066], [3.963, 7.876, 11.825], [5.919, 7.885, 13.294], [5.888, 1.973, 14.709], [3.948, 1.972, 16.129], [3.97, 3.995, 11.838], [5.915, 3.985, 13.314], [5.925, 5.94, 14.697], [3.979, 5.94, 16.104], [0.022, 0.005, 17.485], [2.01, 7.912, 18.839], [2.016, 1.982, 20.154], [0.02, 2.005, 21.52], [0.032, 7.879, 22.89], [2.007, -0.001, 24.256], [1.958, 1.984, 25.612], [0.018, 1.98, 27.016], [0.021, 3.95, 17.481], [2.016, 3.956, 18.826], [1.974, 5.929, 20.153], [0.017, 5.908, 21.502], [0.032, 3.989, 22.888], [1.982, 3.958, 24.233], [2.022, 5.93, 25.614], [0.019, 5.935, 27.017], [3.938, 7.93, 17.47], [5.905, 7.92, 18.863], [5.901, 1.982, 20.229], [3.938, 1.979, 21.548], [3.925, 0.03, 22.896], [5.905, 0.0, 24.259], [5.954, 1.985, 25.675], [3.936, 1.986, 27.068], [3.939, 3.939, 17.454], [5.899, 3.948, 18.852], [5.941, 5.929, 20.215], [3.94, 5.934, 21.558], [3.926, 3.927, 22.895], [5.932, 3.957, 24.233], [5.893, 5.929, 25.676], [3.936, 5.929, 27.067], [0.035, 0.032, 28.405], [2.006, 7.915, 29.786], [2.021, 1.975, 31.116], [-0.0, 1.973, 32.449], [0.035, 3.925, 28.408], [2.003, 3.956, 29.795], [1.956, 5.939, 31.109], [0.007, 5.941, 32.466], [3.923, 7.885, 28.404], [5.907, 7.912, 29.772], [5.896, 1.976, 31.138], [3.959, 1.977, 32.484], [3.922, 3.987, 28.419], [5.909, 3.959, 29.779], [5.96, 5.938, 31.143], [3.951, 5.938, 32.466]]}, "run_times": ["r²SCAN+rVV10 relaxation of a strained layer in VASP, 2 runs (32 atoms): 1,394 to 1,491 s each on 16 vCPUs (AMD EPYC).", "r²SCAN and HSE06 levels of a strained layer in VASP, 2 runs (32 atoms): 1,788 to 3,359 s each on 16 vCPUs (AMD EPYC).", "r²SCAN levels of a strained layer, without and with spin–orbit coupling, in VASP, 2 runs (32 atoms): 648 to 682 s each on 16 vCPUs (AMD EPYC, Intel Xeon).", "r²SCAN relaxation of the superlattice in VASP (96 atoms): 1,016 s on 60 vCPUs (Intel Xeon)."]}